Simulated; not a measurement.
{"formula": "CaMgSi2O6", "space_group": "C2/c", "property": "the elastic constants, and the bulk, shear and Young's moduli", "method": {"name": "small strains, starting from the crystal as relaxed in r²SCAN+D4", "program": "our DFT code", "run_in": "r²SCAN+D4", "as_run": ["Our DFT code strained the relaxed crystal, in r²SCAN+D4."], "by_quantity": ["bulk modulus: r²SCAN+D4, Hill's mean"], "in_general": "The cell is strained slightly along each independent direction, its atoms are relaxed, and the elastic constants are read from the stresses, in the ground state's own method and magnetic order. The moduli are Hill's means for a dense polycrystal at 0 K. They say how a perfect crystal gives at first, and nothing of when it yields or breaks. Our DFT code, VASP or ABINIT gives the forces and stresses, and our own scripts fit the constants to them. Outside our DFT code they also relax the atoms, and they correct VASP's stress for its cutoff."}, "notes": ["Our DFT code strained the relaxed crystal, in r²SCAN+D4."], "structure": {"cell": {"a": 9.729, "b": 8.872, "c": 5.245, "beta": 105.89}, "sites": [["Ca", "4e", 0, 0.1986, 0.25], ["Mg", "4e", 0, 0.591, 0.25], ["Si", "8f", 0.2136, 0.0938, 0.7693], ["O", "8f", 0.1155, 0.4121, 0.1425], ["O", "8f", 0.1384, 0.2514, 0.6793], ["O", "8f", 0.1489, 0.018, 0.0037]], "relaxed_in": "r²SCAN+D4", "starting_structure": "a measured one from the Crystallography Open Database"}, "values": {"bulk_modulus_in_GPa": 119, "shear_modulus_in_GPa": 76, "Young's_modulus_in_GPa": 187}, "notes_on_the_results": {"notes": ["Elastic constants in GPa (atoms relaxed under strains of about 1%, x along a and y in the plane of a and b): C₁₁ = 221, C₁₂ = 77.9, C₁₃ = 61.5, C₂₂ = 188, C₂₃ = 65.1, C₃₃ = 285, C₄₄ = 84.4, C₅₅ = 60.6, C₆₆ = 80.0, C₁₅ = 19.6, C₂₅ = 11.9, C₃₅ = 22.3, C₄₆ = 5.1.", "A polycrystal, by Hill's mean: bulk modulus 119 GPa, shear modulus 75.6 GPa, Young's modulus 187 GPa, Poisson's ratio 0.24.", "A scan of these strained cells with the program dftd4 found no sharp step in D4."]}, "run_times": {"this_calculation": ["Our DFT code, r²SCAN+D4 relaxation in a fixed cell for the elastic constants, 9 runs (20 atoms, 90 k-points): from 17 s to 33 s (both of those: 7 steps) on 16 vCPUs (AMD EPYC), summing to 3.5 min.", "dftd4, D4 dispersion coefficients under strain (20 atoms): 2 s on 4 vCPUs (AMD EPYC).", "Together these used 56 vCPU-minutes."]}}